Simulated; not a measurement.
{"series": "Ions by the loss of F from SiF(OH)ₙ, in the gas", "what_changes": "the number of OH ligands, n", "about": "These values are gathered from the members' own records, and the series may have further members that aren't given here. A pair of members is compared in the methods that have both. The methods disagree on it if two put it in opposite orders, each by more than any stated margin, and it's otherwise too close to tell if one is within that margin. Signs are counted likewise. A percentage is null where the mean size is within the margin. Agreement between methods doesn't show that they're right.", "quantities": [{"quantity": "the threshold at 0 K of dissociative attachment, with the electron on what is lost, in eV", "methods_and_checks": ["A threshold is the least energy that an electron has to bring for the parts at rest, with no barrier or resonance calculated, and a negative one means that the step gives out energy. Single points in PySCF, in a triple-zeta basis with diffuse functions (quadruple zeta for CCSD(T)), on ωB97X-D3(BJ) structures, with a shared spin–orbit shift and, unless the value is vertical, zero-point energy. A member may never have been made. Each ion has the lowest form that any start reached. Other isomers weren't searched for, and may lie lower. Thresholds of attachment aren't checked against measurements."], "members": [{"member": "e⁻ + SiF → Si + F⁻", "ωB97M-V": 2.8, "PBE0-D3(BJ)": 2.72, "r²SCAN-D4": 2.75, "B2GP-PLYP-D3(BJ)": 2.68, "CCSD(T)": 2.7}, {"member": "e⁻ + SiF(OH) → Si(OH) + F⁻", "ωB97M-V": 3.26, "PBE0-D3(BJ)": 3.09, "r²SCAN-D4": 3.14, "B2GP-PLYP-D3(BJ)": 3.12, "CCSD(T)": 3.19}, {"member": "e⁻ + SiF(OH)2 → Si(OH)2 + F⁻", "ωB97M-V": 1.03, "PBE0-D3(BJ)": 1.34, "r²SCAN-D4": 1.53, "B2GP-PLYP-D3(BJ)": 1.21, "CCSD(T)": 1.2}, {"member": "e⁻ + SiF(OH)3 → Si(OH)3 + F⁻", "ωB97M-V": 3.73, "PBE0-D3(BJ)": 3.55, "r²SCAN-D4": 3.56, "B2GP-PLYP-D3(BJ)": 3.63, "CCSD(T)": 3.76}], "agreement": {"margin": 0.05, "all methods": {"on_each_member's_sign": {"agree": 4, "disagree": 0}, "on_each_pair's_order": {"agree": 6, "disagree": 0}}, "PBE0-D3(BJ) against ωB97M-V": {"on_each_member's_sign": {"agree": 4, "disagree": 0}, "on_each_pair's_order": {"agree": 6, "disagree": 0}, "mean_difference": -0.03, "mean_absolute_difference_as_percent_of_the_mean_size": 6.8, "mean_absolute_difference_in_changes_between_members_as_percent_of_their_mean_size": 18.2}, "r²SCAN-D4 against ωB97M-V": {"on_each_member's_sign": {"agree": 4, "disagree": 0}, "on_each_pair's_order": {"agree": 6, "disagree": 0}, "mean_difference": 0.04, "mean_absolute_difference_as_percent_of_the_mean_size": 7.8, "mean_absolute_difference_in_changes_between_members_as_percent_of_their_mean_size": 24.3}, "B2GP-PLYP-D3(BJ) against ωB97M-V": {"on_each_member's_sign": {"agree": 4, "disagree": 0}, "on_each_pair's_order": {"agree": 6, "disagree": 0}, "mean_difference": -0.045, "mean_absolute_difference_as_percent_of_the_mean_size": 5.0, "mean_absolute_difference_in_changes_between_members_as_percent_of_their_mean_size": 11.4}, "CCSD(T) against ωB97M-V": {"on_each_member's_sign": {"agree": 4, "disagree": 0}, "on_each_pair's_order": {"agree": 6, "disagree": 0}, "mean_difference": 0.0075, "mean_absolute_difference_as_percent_of_the_mean_size": 3.4, "mean_absolute_difference_in_changes_between_members_as_percent_of_their_mean_size": 10.6}}}, {"quantity": "the threshold at 0 K of dissociative ionisation, in eV", "methods_and_checks": ["A threshold is the least energy that an electron has to bring for the parts at rest, with no barrier or resonance calculated, and a negative one means that the step gives out energy. Single points in PySCF, in a triple-zeta basis with diffuse functions (quadruple zeta for CCSD(T)), on ωB97X-D3(BJ) structures, with a shared spin–orbit shift and, unless the value is vertical, zero-point energy. A member may never have been made. Each ion has the lowest form that any start reached. Other isomers weren't searched for, and may lie lower. The check that follows covers only the members that are marked as within it. On 16 measured thresholds of dissociative ionisation (of halomethanes, three hydrides and three carbonyls), ωB97M-V is off by a mean of 0.25 eV (2.1%), which passes the limit of 3% that was set beforehand, as do its trends."], "members": [{"member": "e⁻ + SiF → Si⁺ + F + 2 e⁻", "ωB97M-V": 14.03, "PBE0-D3(BJ)": 14.14, "r²SCAN-D4": 14.33, "B2GP-PLYP-D3(BJ)": 14.03, "CCSD(T)": 14.16}, {"member": "e⁻ + SiF(OH) → Si(OH)⁺ + F + 2 e⁻", "ωB97M-V": 13.02, "PBE0-D3(BJ)": 13.09, "r²SCAN-D4": 13.23, "B2GP-PLYP-D3(BJ)": 13.06, "CCSD(T)": 13.16}, {"member": "e⁻ + SiF(OH)2 → Si(OH)2⁺ + F + 2 e⁻", "ωB97M-V": 13.49, "PBE0-D3(BJ)": 13.51, "r²SCAN-D4": 13.61, "B2GP-PLYP-D3(BJ)": 13.55, "CCSD(T)": 13.68}, {"member": "e⁻ + SiF(OH)3 → Si(OH)3⁺ + F + 2 e⁻", "ωB97M-V": 13.66, "PBE0-D3(BJ)": 13.58, "r²SCAN-D4": 13.7, "B2GP-PLYP-D3(BJ)": 13.66, "CCSD(T)": 13.8}], "agreement": {"margin": 0.05, "all methods": {"on_each_member's_sign": {"agree": 4, "disagree": 0}, "on_each_pair's_order": {"agree": 6, "disagree": 0}}, "PBE0-D3(BJ) against ωB97M-V": {"on_each_member's_sign": {"agree": 4, "disagree": 0}, "on_each_pair's_order": {"agree": 6, "disagree": 0}, "mean_difference": 0.03, "mean_absolute_difference_as_percent_of_the_mean_size": 0.5, "mean_absolute_difference_in_changes_between_members_as_percent_of_their_mean_size": 19.4}, "r²SCAN-D4 against ωB97M-V": {"on_each_member's_sign": {"agree": 4, "disagree": 0}, "on_each_pair's_order": {"agree": 6, "disagree": 0}, "mean_difference": 0.167, "mean_absolute_difference_as_percent_of_the_mean_size": 1.2, "mean_absolute_difference_in_changes_between_members_as_percent_of_their_mean_size": 27.2}, "B2GP-PLYP-D3(BJ) against ωB97M-V": {"on_each_member's_sign": {"agree": 4, "disagree": 0}, "on_each_pair's_order": {"agree": 6, "disagree": 0}, "mean_difference": 0.025, "mean_absolute_difference_as_percent_of_the_mean_size": 0.2, "mean_absolute_difference_in_changes_between_members_as_percent_of_their_mean_size": 6.9}, "CCSD(T) against ωB97M-V": {"on_each_member's_sign": {"agree": 4, "disagree": 0}, "on_each_pair's_order": {"agree": 6, "disagree": 0}, "mean_difference": 0.15, "mean_absolute_difference_as_percent_of_the_mean_size": 1.1, "mean_absolute_difference_in_changes_between_members_as_percent_of_their_mean_size": 5.6}}}, {"quantity": "the threshold at 0 K of dissociative attachment, with the electron on what remains, in eV", "methods_and_checks": ["A threshold is the least energy that an electron has to bring for the parts at rest, with no barrier or resonance calculated, and a negative one means that the step gives out energy. Single points in PySCF, in a triple-zeta basis with diffuse functions (quadruple zeta for CCSD(T)), on ωB97X-D3(BJ) structures, with a shared spin–orbit shift and, unless the value is vertical, zero-point energy. A member may never have been made. Each ion has the lowest form that any start reached. Other isomers weren't searched for, and may lie lower. Thresholds of attachment aren't checked against measurements."], "members": [{"member": "e⁻ + SiF → Si⁻ + F", "ωB97M-V": 4.85, "PBE0-D3(BJ)": 4.5, "r²SCAN-D4": 4.52, "B2GP-PLYP-D3(BJ)": 4.78, "CCSD(T)": 4.64}, {"member": "e⁻ + SiF(OH) → Si(OH)⁻ + F", "ωB97M-V": 6.28, "PBE0-D3(BJ)": 5.8, "r²SCAN-D4": 5.84, "B2GP-PLYP-D3(BJ)": 6.13, "CCSD(T)": 6.12}, {"member": "e⁻ + SiF(OH)3 → Si(OH)3⁻ + F", "ωB97M-V": 5.62, "PBE0-D3(BJ)": 5.57, "r²SCAN-D4": 5.75, "B2GP-PLYP-D3(BJ)": 5.73, "CCSD(T)": 5.74}], "agreement": {"margin": 0.05, "all methods": {"on_each_member's_sign": {"agree": 3, "disagree": 0}, "on_each_pair's_order": {"agree": 3, "disagree": 0}}, "PBE0-D3(BJ) against ωB97M-V": {"on_each_member's_sign": {"agree": 3, "disagree": 0}, "on_each_pair's_order": {"agree": 3, "disagree": 0}, "mean_difference": -0.293, "mean_absolute_difference_as_percent_of_the_mean_size": 5.3, "mean_absolute_difference_in_changes_between_members_as_percent_of_their_mean_size": 30.1}, "r²SCAN-D4 against ωB97M-V": {"on_each_member's_sign": {"agree": 3, "disagree": 0}, "on_each_pair's_order": {"agree": 3, "disagree": 0}, "mean_difference": -0.213, "mean_absolute_difference_as_percent_of_the_mean_size": 5.4, "mean_absolute_difference_in_changes_between_members_as_percent_of_their_mean_size": 39.9}, "B2GP-PLYP-D3(BJ) against ωB97M-V": {"on_each_member's_sign": {"agree": 3, "disagree": 0}, "on_each_pair's_order": {"agree": 3, "disagree": 0}, "mean_difference": -0.0367, "mean_absolute_difference_as_percent_of_the_mean_size": 2.0, "mean_absolute_difference_in_changes_between_members_as_percent_of_their_mean_size": 18.2}, "CCSD(T) against ωB97M-V": {"on_each_member's_sign": {"agree": 3, "disagree": 0}, "on_each_pair's_order": {"agree": 3, "disagree": 0}, "mean_difference": -0.0833, "mean_absolute_difference_as_percent_of_the_mean_size": 2.9, "mean_absolute_difference_in_changes_between_members_as_percent_of_their_mean_size": 23.1}}}]}